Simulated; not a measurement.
{"formula": "Ca8Au2Al", "space_group": "C2/m", "property": "electric field gradients and quadrupole couplings", "method": {"name": "r²SCAN", "program": "dft", "known_error": "These runs use's own PAW data, which differ from the ground state's."}, "notes": ["The gradients are for atoms at rest. Vzz is the tensor's principal value of largest size. A coupling is the size of eQVzz/h, for the isotope's tabulated quadrupole moment Q (Stone, IAEA, INDC(NDS)-0833, 2021). A site's number counts its element's sites in the structure's order.", "Spin–orbit coupling is left out, which can move the gradients at and beside Au. In our tests it moved some heavy elements' by next to nothing, and Bi's in Bi₂Se₃ by over half."], "caution": "Some of these results are doubtful; see the notes after them.", "values": {"sites": {"Ca1": {"Vzz_1e21_V_per_m2": 3.09, "asymmetry": 0.22, "isotope": "43Ca", "quadrupole_coupling_size_MHz": 3.05, "highest_NQR_line_MHz": 0.65}, "Ca2": {"Vzz_1e21_V_per_m2": 2.56, "asymmetry": 0.6, "isotope": "43Ca", "quadrupole_coupling_size_MHz": 2.52, "highest_NQR_line_MHz": 0.52}, "Ca3": {"Vzz_1e21_V_per_m2": 1.63, "asymmetry": 0.95, "isotope": "43Ca", "quadrupole_coupling_size_MHz": 1.61, "highest_NQR_line_MHz": 0.311}, "Au": {"Vzz_1e21_V_per_m2": -5.2, "asymmetry": 0.59, "Vzz_axis": "along a", "isotope": "197Au", "quadrupole_coupling_size_MHz": 68.8, "highest_NQR_line_MHz": 36.3}, "Al": {"Vzz_1e21_V_per_m2": 0.51, "asymmetry": 0.18, "isotope": "27Al", "quadrupole_coupling_size_MHz": 1.8, "highest_NQR_line_MHz": 0.537}}}, "structure": {"cell": {"a": 9.325, "b": 13.665, "c": 5.694, "beta": 104.28}, "sites": [["Ca", "4g", 0, 0.2399, 0], ["Ca", "4i", 0.371, 0, 0.1894], ["Ca", "8j", 0.1932, 0.1299, 0.5836], ["Au", "4h", 0, 0.3174, 0.5], ["Al", "2a", 0, 0, 0]], "relaxed_in": "r²SCAN", "starting_structure": "a calculated one from the Alexandria database"}, "ground_state": {"method": "r²SCAN", "program": "dft", "energy_above_hull_meV_per_atom": 62, "magnetic_order": "none"}, "notes_on_the_results": {"notes": ["By Löwdin's projections in the DFT code, Au's d orbitals hold 9.66 electrons, and dxy + dx²−y² − (dxz + dyz)/2 − dz² is 0.00, with z along the axis of Vzz. These counts move charge from anions to cations, so they compare only between sites with like neighbours, and to about 0.03 electron. A positive imbalance makes Vzz more positive, but uneven p orbitals, which aren't counted, often outweigh it.", "The gradient at Au is less sure than the known error says. Those of linear gold(I) were 11 to 38% too small, and those of square-planar gold(III) up to 1.9 mm/s off, most of all where the measured one is near zero.", "At Ca1, Ca2, Ca3 and Al, a coarser mesh of k-points may change the gradient by up to a quarter, or by 0.04 × 10²¹ V/m² where it is small.", "Where the asymmetry is near 1, Vzz's sign and axis say little."]}, "run_times": {"this_property": ["r²SCAN single point with electric field gradients (11 atoms, 588 k-points): 5.0 min on 4 vCPUs (Intel Xeon).", "r²SCAN single point with electric field gradients on a coarser k-mesh as a check (11 atoms, 288 k-points): 35 s on 4 vCPUs (Intel Xeon).", "r²SCAN single point (11 atoms, 288 k-points): 20 s on 16 vCPUs (AMD EPYC).", "Together these used 28 vCPU-minutes."]}}